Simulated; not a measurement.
{"step": "Al(CH3CH(CH2)CH3)* → Al* + CH3CH(CH2)CH3*", "abbreviations": {"CH3CH(CH2)CH3": "isobutyl, C4H9"}, "face": "θ-CuAl₂(001)", "about": "Part of a network of reactions for the thermal atomic layer deposition of CuAl2 on itself. The slab was cut from the crystal at rev-vdW-DF2's lattice (a = 6.044, c = 4.870 Å), and is 7.1 Å thick, with its lowest 55% of atoms held and Al outermost. In rev-vdW-DF2 it had the lowest surface energy of 29 endings of 9 low-index faces that aren't polar, each in its smallest cell, at chemical potentials midway between those of the film's equilibria with its two neighbouring solids. In rev-vdW-DF2's tests of this slab with Cl, CO and an adatom, a finer k-mesh than the energies' moved an energy of adsorption by up to 0.07 eV (5.8%), a wider cell (where the site was the same) by 0.02 eV (1.8%), and more held layers by 0.10 eV (8.0%), where the percentages are of those energies' mean size. The film is taken to be this form of the crystal, though it may grow in another, or be amorphous.", "method": "Plane-wave PAW DFT in our DFT code. rev-vdW-DF2 made the structures and vibrations, from starts that learned potentials proposed, and r²SCAN+rVV10, optB88-vdW and RPBE are single points on those structures. optB88-vdW is close kin to rev-vdW-DF2, so their agreement shows little, and RPBE has no dispersion, so it binds large fragments too weakly. A star marks what is adsorbed. Each fragment is alone in its cell on a clean face, where a film that grows is crowded and rough. Energies are electronic, with no zero-point energy unless they say so. The slab is Al64Cu24, with its lowest 48 atoms held, in a cell of 1.46 nm² by 25 Å, with a dipole correction. Its k-mesh is 3×3 for structures and 3×3 for energies, which are extrapolated from a Gaussian smearing of 0.2 eV. Each energy had a search for lower electronic states. rev-vdW-DF2's also tested for a magnet, and the other methods have spin only where it found one. Wavenumbers are with the slab held still, so by the reduced mass the stretch of a bond to one of its atoms is too low, by up to about half where that atom is much the lighter. Reactants and products are each at their lowest found, and apart, from runs that aren't among those timed here. Atoms count as bonded within 1.22 times the sum of their covalent radii plus 0.1 Å, and hollows of different stacking aren't told apart.", "search": "The learned potential PET-MAD began 18 scans and 40 guesses with the bonds half made, and refined the lowest, which it also tried at 24 other places. Another learned potential climbed from 32 copies of the lowest tops. DFT tried 4 of the lowest paths, and a lower one may exist. Moves between sites and conformers are taken to be faster than the step. One calculator jumped between all these structures, which is the likely cause of any warning on its trajectory's energy.", "known_errors": ["Against 15 barriers of small molecules on Ru, Rh, Ir and NiAl, derived from measurements (three are those of functionals that match molecular beams, one of them RPBE), the mean absolute error was 0.41 eV (46% of the mean size) in rev-vdW-DF2, 0.50 (55%) in r²SCAN+rVV10, 0.35 (39%) in optB88-vdW and 0.16 (18%) in RPBE. On average rev-vdW-DF2 put the 7 from the gas 0.56 eV (77%) too low, the 5 splittings on the surface 0.29 eV (31%) too low and the 3 recombinations 0.28 eV (22%) too high. In rev-vdW-DF2, 29 differences between them of over 0.2 eV (0.87 on average) were 58% off, and 86% had the right sign. So rev-vdW-DF2 missed our pass mark (0.2 eV and 25%, with differences under 50% off and 85% right in sign). RPBE met it. Trends between faces are barely tested. No measured case had a halogen, a precursor or a large ligand, or was on Mo or a silicide.", "In all 26 whole reactions that were checked against tabulated enthalpies (of metal halides, carbonyls and RuO₄), all four methods put the way from the gaseous precursor to the film too far uphill, by a mean 1.6 to 1.9 eV a molecule (47% to 57% of the mean size). Their spread doesn't show this error, and how it's shared among the steps is unknown.", "A random 162 steps were searched again on PET-MAD alone, about three times as hard and from another seed. In rev-vdW-DF2 its top was over 0.1 eV lower (about 14% of a typical barrier) in 24, and that much higher in 11. Only 10 of the lower ones were converged saddles that lead to the products, and those were at most 0.5 eV lower.", "As a test of the program alone, VASP made r²SCAN+rVV10 single points on the same structures for 1099 steps of smaller fragments without spin. Its barriers differed from our DFT code's by a mean 0.004 eV (0.6% of their mean size), and by at most 0.03."], "outcome": "The top is a saddle that was converged on DFT's forces, with a negative curvature along its mode. DFT relaxations from its two sides gave the structures before and after it. Those could stop at 0.05 eV/Å, so either may be a shelf and no true minimum.", "top_above_the_reactants_eV": {"rev-vdW-DF2": 0.36, "r²SCAN+rVV10": 0.47, "optB88-vdW": 0.37, "RPBE": 0.5, "range": "0.14 eV, 33% of their mean size (0.11 eV without RPBE)"}, "reaction_energy_eV": {"rev-vdW-DF2": -0.18, "r²SCAN+rVV10": -0.03, "optB88-vdW": -0.22, "RPBE": -0.14, "range": "0.19 eV, 133% of their mean size (0.19 eV without RPBE)", "signs": "too near zero to tell"}, "rates": {"about": "By transition-state theory, at kT/h over the highest in free energy of the top and the two sides, with no tunnelling, diffusion or count of equivalent paths. Where two fragments meet, a constant is per site, and is to be multiplied by both coverages. The adsorbate's atoms vibrate harmonically on a rigid slab, with imaginary modes and those under 50 cm⁻¹ raised to that, which understates the entropy of what is loosely bound.", "°C": [200, 300, 400], "forward": {"rev-vdW-DF2_zero_point_change_to_the_top_eV": -0.03, "rev-vdW-DF2_prefactor_over_the_top_at_300_°C_per_s": "1.2e+12", "log10_rate_constant_per_s": {"rev-vdW-DF2": [8.5, 9.2, 9.6], "r²SCAN+rVV10": [7.4, 8.2, 8.8], "optB88-vdW": [8.5, 9.1, 9.6], "RPBE": [7.1, 7.9, 8.6], "range": [1.4, 1.3, 1.0], "range_without_RPBE": [1.1, 1.0, 0.8]}}, "backward": {"rev-vdW-DF2_zero_point_change_to_the_top_eV": -0.02, "rev-vdW-DF2_prefactor_over_the_top_at_300_°C_per_s": "2.3e+12", "log10_rate_constant_per_s": {"rev-vdW-DF2": [6.8, 7.8, 8.5], "r²SCAN+rVV10": [7.2, 8.1, 8.7], "optB88-vdW": [6.2, 7.3, 8.1], "RPBE": [5.8, 6.9, 7.7], "range": [1.4, 1.2, 1.0], "range_without_RPBE": [1.0, 0.8, 0.6]}}}, "in_rev-vdW-DF2": {"apart": {"Al(CH3CH(CH2)CH3)*": "Al to 4 Al and 1 Cu", "Al*": "Al to 4 Al and 1 Cu", "CH3CH(CH2)CH3*": "C to 1 Al"}, "along_the_path": {"before": {"eV_against_the_top_on_the_structures_mesh": -0.35, "parting_Al1–C2_Å": 2.0, "bonded": "Al to 4 Al and 1 Cu"}, "top": {"eV_against_the_top_on_the_structures_mesh": 0.0, "parting_Al1–C2_Å": 2.35, "bonded": "Al to 4 Al and 1 Cu; C to 1 Al"}, "after": {"eV_against_the_top_on_the_structures_mesh": -0.15, "parting_Al1–C2_Å": 3.38, "bonded": "Al to 4 Al and 1 Cu; C to 1 Al"}}, "at_the_top": {"bonds_to_the_slab_Å": {"Al1–Cu(s)": [2.6], "Al1–Al(s)": [2.66, 2.67, 2.71, 2.75], "C2–Al(s)": [2.19]}, "own_bonds_Å": {"Al1–C2": 2.35, "C2–C5": 1.54, "C5–C7": 1.53, "C5–C11": 1.53}, "bader_charge_e": -0.34, "bader_charges_e": {"Al1": 0.49, "C2": -0.81, "C5": 0.08, "C7": 0.02, "C11": 0.01}, "work_function_eV": {"clean": 4.06, "with_it": 3.91}, "d_band_centre_of_the_bonded_atoms_when_clean_eV": -3.8, "largest_move_of_a_slab_atom_Å": 0.31, "wavenumbers_cm-1": "11 41 50 103 141 175 188 217 224 235 277 361 386 492 511 796 895 922 939 967 1039 1142 1146 1173 1283 1301 1342 1348 1367 1428 1434 1446 1450 2833 2840 2851 2920 2925 2979 2990 2995 2998", "structure_Å": "Al1 0.00 0.00 1.60; C2 1.74 -1.35 2.42; H3 1.87 -2.43 2.18; H4 0.87 -1.41 3.11; C5 2.95 -0.83 3.22; H6 3.80 -0.70 2.52; C7 3.37 -1.87 4.27; H8 3.62 -2.83 3.79; H9 2.56 -2.04 4.99; H10 4.26 -1.52 4.82; C11 2.67 0.53 3.86; H12 2.43 1.29 3.11; H13 1.82 0.46 4.56; H14 3.54 0.87 4.44; Cu(s) 0.06 -0.01 -1.00; Al(s) 1.10 2.01 0.22; Al(s) 2.08 -1.02 0.28; Al(s) -2.10 0.96 0.11; Al(s) -1.03 -2.06 0.17"}}, "doubts": ["Some of these results are doubtful; see the notes after them."], "notes_on_the_results": {"doubts": ["On a rigid slab the saddle has no imaginary mode, so its lowest one is left out of the rates."]}, "run_times": ["a search for a fragment's poses with the learned potential PET-MAD (102 atoms): 322 s on 16 vCPUs (AMD EPYC).", "a search for a step's saddles with the learned potential PET-MAD (102 atoms): 771 s on 16 vCPUs (AMD EPYC).", "rev-vdW-DF2 search for a saddle and its ends in our DFT code, with the learned potential PET-MAD choosing the steps, 2 runs (102 atoms): 644 to 1,080 s each on 16 vCPUs (AMD EPYC).", "rev-vdW-DF2 relaxation of a slab in our DFT code (88 atoms): 45 s on 16 vCPUs (AMD EPYC).", "rev-vdW-DF2 single point on a slab in our DFT code, with a search for lower electronic states, 3 runs (88 to 102 atoms): 29 to 243 s each on 16 vCPUs (AMD EPYC).", "r²SCAN+rVV10 single point on a slab in our DFT code, with a search for lower electronic states, 2 runs (88 to 102 atoms): 112 to 127 s each on 16 vCPUs (AMD EPYC).", "optB88-vdW single point on a slab in our DFT code, with a search for lower electronic states, 2 runs (88 to 102 atoms): 32 to 46 s each on 16 vCPUs (AMD EPYC).", "RPBE single point on a slab in our DFT code, with a search for lower electronic states, 2 runs (88 to 102 atoms): 32 to 34 s each on 16 vCPUs (AMD EPYC).", "searches for saddles and their ends with a learned potential, and not DFT (102 atoms): 44 s on one shared H100.", "rev-vdW-DF2 force constants of an adsorbate by finite differences in our DFT code, 3 runs (102 atoms): 505 to 636 s each on 16 vCPUs (AMD EPYC)."]}